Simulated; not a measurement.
{"formula": "MnS", "space_group": "Fm-3m", "property": "a first look at the mean thermal expansion and, from orthorhombic up, each axis's", "method": {"name": "quasi-harmonic phonons in a learned potential, starting from the crystal as relaxed in r²SCAN", "program": "the learned potential PET-OMat", "settings": {"potential": "PET-OMat"}, "run_in": "PET-OMat", "by_quantity": ["Grüneisen parameter, linear thermal expansion: PET-OMat, quasi-harmonic to first order, on a structure that the potential relaxed and DFT didn't, at 300 K", "heat capacity: PET-OMat, quasi-harmonic to first order, at constant pressure, on a structure that the potential relaxed and DFT didn't, at 300 K", "mean linear thermal expansion: PET-OMat, quasi-harmonic to first order, on a structure that the potential relaxed and DFT didn't"], "in_general": "The potential, not DFT, relaxes the crystal, whose phonons are calculated with it pulled and pushed. Grüneisen's relation gives the expansion, at the volume of 0 K. A potential's phonons can change erratically with strain. Which axis expands most is often wrong. The potential gives the forces and stresses. Our own scripts relax the crystal and take its compliance and force constants by finite differences, phonopy interpolates those, and the scripts sum over the modes.", "caveats": ["This first-order formula was chosen here over the full quasi-harmonic one because it matched measured expansions better, and this crystal may have been among those compared."]}, "caution": "Some of these results are doubtful; see the notes after them.", "structure": {"cell": {"a": 5.169}, "sites": [["Mn", "4a", 0, 0, 0], ["S", "4b", 0.5, 0.5, 0.5]], "relaxed_in": "r²SCAN", "starting_structure": "a measured one from the Crystallography Open Database"}, "values": {"mean_linear_thermal_expansion_at_300_K_by_a_learned_potential_in_10⁻⁶/K": 11.7, "mean_linear_thermal_expansion_from_300_to_1000_K_by_a_learned_potential_in_10⁻⁶/K": 12.6, "mean_Grüneisen_parameter_at_300_K_by_a_learned_potential": 0.75, "thermal_pressure_coefficient_at_300_K_by_a_learned_potential_in_MPa/K": 1.88, "Reuss_bulk_modulus_at_300_K_by_a_learned_potential_in_GPa": null, "heat_capacity_at_constant_pressure_at_300_K_by_a_learned_potential_in_J/(K·mol_of_atoms)": 23.4, "thermal_expansion_along_a_at_300_K_by_a_learned_potential_in_10⁻⁶/K": 11.7, "thermal_expansion_along_b_at_300_K_by_a_learned_potential_in_10⁻⁶/K": 11.7, "thermal_expansion_along_c_at_300_K_by_a_learned_potential_in_10⁻⁶/K": 11.7}, "notes_on_the_results": {"notes": ["Thermal expansion, quasi-harmonic to first order, in the learned potential PET-OMat, which learned PBE. The potential itself relaxed the crystal, to 15.38 Å³ per atom (11% less than in r²SCAN), and every value here is for that structure, which DFT didn't relax. The phonons are on a dense mesh, with the crystal pulled and pushed a little. It leaves out electrons, spins, defects, melting and other changes of phase, and any anharmonicity beyond the modes' shift with strain. PET-OMat takes no spins as input, and learned mostly from parallel ones.", "Structure as PET-OMat, and not DFT, relaxed it: {\"group\": \"Fm-3m\", \"cell\": {\"a\": 4.974}, \"sites\": [[\"Mn\", \"4a\", 0, 0, 0], [\"S\", \"4b\", 0.5, 0.5, 0.5]]} Neighbours: Mn has 6 S at 2.49 Å [MnS₆ octahedron]. S has 6 Mn at 2.49 Å. The shortest Mn–Mn distance is 3.52 Å.", "At 300 K the mean linear coefficient is 11.7 × 10⁻⁶/K. The mean coefficient is 5.6 at 100 K, 10.3 at 200 K, 12.3 at 400 K, 12.6 at 500 K, 12.8 at 700 K, 12.9 at 1000 K and 13.0 at 1300 K, and averages 12.6 from 300 to 1000 K. The modes and the stiffness are kept as at 0 K, so a real crystal's coefficient usually rises further when hot.", "At 300 K the coefficient is the mean Grüneisen parameter, 0.75, times the heat capacity, 2.49 J/(K cm³), over three times the bulk modulus, 53.3 GPa by Reuss's bound, all at the volume that zero-point motion gives at 0 K. The first two multiply to the thermal pressure coefficient, by which the pressure rises at fixed volume: 1.88 MPa/K.", "The lower half of the modes, at 124 cm⁻¹ on average and with 85% of their kinetic energy on Mn, have a Grüneisen parameter of 0.16, and add 1.3 × 10⁻⁶/K to the mean coefficient. For the upper half (247 cm⁻¹, 85% on S) those are 1.40 and 10.4.", "Zero-point motion changes the static crystal's volume by +0.62%, and warming to 300 K by a further +0.64%. The bulk modulus, 60.6 GPa in the static crystal, changes far more steeply with that than a crystal's usually does. So the 45.9 GPa that it comes to when warm isn't counted as a result, and the coefficients, which are divided by it, are less sure. The heat capacity at 300 K is 23.2 J/(K·mol of atoms) at constant volume, and 23.4 at constant pressure."]}, "run_times": {"this_calculation": ["The learned potential PET-OMat, relaxation (2 atoms): 8 s on 4 vCPUs (Intel Xeon).", "The learned potential PET-OMat, relaxation, and quasi-harmonic phonons in supercells (2-atom unit cell): 21 s on 4 vCPUs (Intel Xeon).", "Together these used 1.9 vCPU-minutes."]}}